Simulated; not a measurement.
{"title": "The residual resistivity of IrSi (MnP type) with vacancies on sites of Si, 12.0 for each 100 of all its sites, which is 24% of its Si sites", "composition, at.%": {"Si": 43.2, "Ir": 56.8}, "the perfect crystal": "IrSi (MnP type), Pnma (62)", "series": ["The residual resistivity of IrSi (MnP type) with vacancies on sites of Si", "The residual resistivity of IrSi (MnP type) with defects, about 12 for each 100 of all the crystal's sites", "The residual resistivity of silicides with vacancies on sites of Si, about 12 for each 100 of all the crystal's sites"], "method": "The Kubo–Greenwood formula, summed by our own script on the levels and velocities of plane-wave PAW DFT in VASP 6.6.1, in r²SCAN, PBEsol and LDA, all on structures that PBEsol relaxed at 400 eV on 2×2×2 k-points. Each method has one self-consistent run on each cell, on 8 other inequivalent k-points, at 400 eV, with a Gaussian smearing of 0.1 eV and the PBE PAW datasets Si and Ir. The runs have no spin, and no moments were tried. A periodic cell conducts perfectly by itself, so each one's conductivity, as a mean over directions, was summed with an added scattering rate η of 0.1 to 0.5 eV (a Lorentzian's half width), and fitted to 1/(ρ + aη) + cη. The result is the cells' mean ρ, and the extrapolation is our own. The atoms are at rest, so it leaves out phonons, as well as grain boundaries, surfaces, spin–orbit coupling and localisation beyond the cell.", "structures found by": "Three supercells of different shapes each had 100 Si and 100 Ir sites. In each, 24 random Si atoms were taken out. Each cell was shaken and relaxed on the learned potential PET-MAD, and PBEsol then relaxed its atoms and its cell. The disorder is frozen in, and wasn't annealed. We didn't calculate whether the crystal would hold so much, or would hold it in this form, so a real film may instead have other defects, clusters or a second phase.", "our tests": "We compared about 680 of our results with about 3 defects for each 100 sites, in PBEsol, with the dilute limit by another method and program, which they needn't match exactly. In hosts with ample carriers, about 530 defects with no spin gave a median of 0.99 times that limit, with four fifths between 0.78 and 1.22 times, and all between 0.3 and 2.5. Another 70 weak scatterers, whose limit is under 5 µΩ·cm, gave 0.8 to 2.3 times, and 34 that were run with spin 0.2 to 1.9. In semimetals and other hosts with few carriers, 46 gave 0.1 to 3.3 times. That leaves out the cases that we call unresolved and ten whose guests lay in another place, and no larger amount was compared. The functionals share these errors, so their spread is no bound on them.", "lab check": "This method narrowly passed its lab check on crystals. r²SCAN (or PBEsol, for three with moments) was off by a factor of 1.32 on average, where our limit for passing is 1.35, against the measured residual resistivities of 21 crystals with 2 to 26% of vacancies or solutes. It gave 0.6 to 1.3 times the measured value, but 3.5 times for one nitride whose perfect crystal is unstable. It put in the right order all ten pairs that differ only in amount, and whose measured values differ by over 20%. None had interstitials or exchanged atoms, and none was of NiAl, TiN, Ru, Mo, Rh or Ir.", "doubts": ["Some of these results are doubtful; see the notes after them."], "results": {"r²SCAN": {"the residual resistivity, in µΩ·cm": 189, "the same from each cell alone, µΩ·cm": [188, 173, 206], "the same from η of 0.2 to 0.6 eV, µΩ·cm": 193, "the same for the perfect crystal, which should give zero, µΩ·cm": 1.8, "states at the Fermi level, per eV and atom": 0.36, "the perfect crystal's states there": 0.33}, "PBEsol": {"the residual resistivity, in µΩ·cm": 177, "the same from each cell alone, µΩ·cm": [175, 164, 192], "the same from η of 0.2 to 0.6 eV, µΩ·cm": 180, "the same for the perfect crystal, which should give zero, µΩ·cm": 2.3, "states at the Fermi level, per eV and atom": 0.4, "the perfect crystal's states there": 0.36}, "LDA": {"the residual resistivity, in µΩ·cm": 173, "the same from each cell alone, µΩ·cm": [170, 160, 189], "the same from η of 0.2 to 0.6 eV, µΩ·cm": 177, "the same for the perfect crystal, which should give zero, µΩ·cm": 2.3, "states at the Fermi level, per eV and atom": 0.4, "the perfect crystal's states there": 0.36}}, "the methods' range, as % of their mean": 9, "the resistivity over the number of defects for each 100 of all the sites, µΩ·cm": {"r²SCAN": 16, "PBEsol": 15, "LDA": 14}, "each element's rough share of the states at the Fermi level within the atoms' spheres, in r²SCAN, %": {"Si": 8, "Ir": 92}, "the relaxed cells, in PBEsol": {"density, g/cm³": 13.8, "the perfect crystal's density, g/cm³": 13.0, "swelling over the perfect crystal with as many sites, % by volume (unsure by 0.5 points or more)": -8.7, "the largest principal strain of any cell against the perfect crystal, at equal volumes, % (unsure by up to 2 points)": 8.8, "rms move of the atoms from their sites, Å": 0.23, "shortest and typical distance from an atom of the first element to the nearest of the second, Å": {"Si–Si": [2.5, 2.65], "Si–Ir": [2.28, 2.37], "Ir–Ir": [2.43, 2.8]}}, "the first cell": {"vectors, Å": [[-5.615, -2.806, 12.691], [-5.659, 11.503, 0.052], [-11.236, -5.739, -6.381]], "atoms, Å": [["Si", -7.43, -1.93, -0.43], ["Si", -12.16, -0.85, 9.3], ["Si", -7.69, 0.63, -0.26], ["Si", -15.91, 0.58, 3.43], ["Si", -12.29, 2.23, 2.78], ["Si", -13.16, 0.46, 6.08], ["Si", -15.11, 2.3, 0.3], ["Si", -10.39, 3.33, -2.93], ["Si", -12.3, 2.0, 9.29], ["Si", -7.74, 3.48, -0.21], ["Si", -15.18, 2.08, 6.69], ["Si", -15.86, 3.66, 3.49], ["Si", -12.16, 5.19, 2.89], ["Si", -13.04, 3.6, 6.05], ["Si", -10.26, 6.51, -2.92], ["Si", -12.26, 5.15, 9.3], ["Si", -7.51, 6.34, -0.29], ["Si", -15.2, 5.12, 6.66], ["Si", -10.18, -5.02, 3.46], ["Si", -12.25, 7.98, 2.8], ["Si", -13.03, 6.55, 6.04], ["Si", -9.4, -3.53, 0.32], ["Si", -10.42, -4.55, 9.64], ["Si", -12.2, 7.88, 9.3], ["Si", -7.48, 9.36, -0.29], ["Si", -9.5, -3.43, 6.63], ["Si", -10.09, -2.04, 3.38], ["Si", -7.23, -2.04, 6.08], ["Si", -6.67, -0.59, 9.38], ["Si", -1.81, 0.87, -0.45], ["Si", -9.52, -0.66, 6.68], ["Si", -10.13, 0.8, 3.52], ["Si", -6.53, 1.83, 3.13], ["Si", -7.27, 0.88, 6.18], ["Si", -6.67, 2.24, 9.35], ["Si", -9.47, 2.25, 6.74], ["Si", -10.2, 3.72, 3.52], ["Si", -6.73, 4.98, 2.91], ["Si", -10.24, 3.54, 9.98], ["Si", -18.6, -2.17, 5.94], ["Si", -9.46, 4.98, 6.68], ["Si", -6.84, 7.89, 2.88], ["Si", -7.44, 6.44, 6.08], ["Si", -9.55, 7.9, 0.36], ["Si", -17.94, 2.14, 2.75], ["Si", -18.66, 0.77, 5.96], ["Si", -9.53, 7.95, 6.77], ["Si", -4.73, -1.86, 3.46], ["Si", -17.95, 5.17, -3.5], ["Si", -18.76, 3.82, -0.33], ["Si", -3.9, -0.57, 0.25], ["Si", -15.74, -7.79, 3.64], ["Si", -18.09, 5.12, 2.95], ["Si", -12.16, -3.35, -3.54], ["Si", -13.04, -4.96, -0.34], ["Si", -3.87, 2.31, 0.26], ["Si", -15.57, -5.0, 3.64], ["Si", -12.27, -3.56, 2.72], ["Si", -4.59, 3.51, 3.54], ["Si", -12.05, -0.6, -3.61], ["Si", -12.96, -2.13, -0.42], ["Si", -3.84, 4.96, 0.35], ["Si", -15.85, -2.12, 3.48], ["Si", -12.26, -0.67, 2.74], ["Si", -13.19, -3.46, 6.59], ["Si", -15.13, -0.81, 0.24], ["Si", -15.8, 0.79, -2.86], ["Si", -12.89, 0.74, -0.37], ["Si", -15.12, 2.18, -6.09], ["Si", -15.83, 3.67, -2.88], ["Si", -12.33, 4.99, -3.6], ["Si", -13.05, 3.77, -0.29], ["Si", -20.62, 2.49, 6.5], ["Si", -10.12, -4.87, -2.97], ["Si", -12.39, 8.07, -3.57], ["Si", -13.05, 6.47, -0.33], ["Ir", -11.32, -4.88, 7.46], ["Ir", -11.18, -0.65, -1.4], ["Ir", -14.15, -4.8, 8.3], ["Ir", -8.74, -0.7, -2.11], ["Ir", -11.34, -2.1, 7.47], ["Ir", -11.25, 2.27, -1.03], ["Ir", -14.13, -2.16, 8.42], ["Ir", -8.65, 2.04, -1.91], ["Ir", -11.03, 0.8, 1.33], ["Ir", -16.94, 2.11, 4.96], ["Ir", -13.99, 0.75, 1.79], ["Ir", -14.13, 2.14, 4.48], ["Ir", -11.29, 0.71, 7.57], ["Ir", -11.3, 5.05, -1.39], ["Ir", -14.05, 0.63, 8.25], ["Ir", -8.57, 4.94, -1.92], ["Ir", -11.09, 3.68, 1.32], ["Ir", -17.04, 5.06, 5.02], ["Ir", -13.98, 3.71, 1.9], ["Ir", -14.1, 5.07, 4.46], ["Ir", -11.26, 3.59, 7.75], ["Ir", -11.34, 8.03, -1.4], ["Ir", -14.04, 3.64, 8.22], ["Ir", -8.56, 7.88, -1.85], ["Ir", -11.23, 6.53, 1.21], ["Ir", -11.28, -3.5, 4.91], ["Ir", -14.0, 6.47, 1.89], ["Ir", -8.44, -3.49, 4.44], ["Ir", -11.27, 6.49, 7.6], ["Ir", -5.72, -0.54, -1.29], ["Ir", -14.1, 6.57, 8.26], ["Ir", -8.52, -3.52, 10.75], ["Ir", -5.56, -2.02, 1.21], ["Ir", -11.3, -0.68, 4.95], ["Ir", -8.27, -2.02, 1.79], ["Ir", -8.38, -0.63, 4.56], ["Ir", -5.5, -2.06, 7.8], ["Ir", -5.88, 2.15, -1.16], ["Ir", -8.36, -2.06, 8.25], ["Ir", -8.73, -0.63, 10.74], ["Ir", -5.62, 0.78, 1.23], ["Ir", -11.33, 2.18, 5.05], ["Ir", -8.29, 0.64, 2.0], ["Ir", -8.47, 2.21, 4.56], ["Ir", -5.4, 0.78, 7.88], ["Ir", -5.8, 4.9, -1.19], ["Ir", -8.41, 0.75, 8.3], ["Ir", -8.57, 2.09, 10.86], ["Ir", -5.64, 3.53, 1.36], ["Ir", -11.33, 5.08, 5.12], ["Ir", -8.36, 3.51, 2.04], ["Ir", -8.51, 5.06, 4.5], ["Ir", -16.88, -2.13, 1.33], ["Ir", -11.38, 5.11, 11.48], ["Ir", -8.42, 3.64, 8.37], ["Ir", -8.53, 5.04, 10.82], ["Ir", -5.58, 6.46, 1.34], ["Ir", -11.33, 7.99, 5.03], ["Ir", -8.46, 6.39, 1.87], ["Ir", -8.6, 8.02, 4.58], ["Ir", -16.79, 0.73, 1.21], ["Ir", -11.35, 7.96, 11.52], ["Ir", -8.41, 6.43, 8.26], ["Ir", -19.74, 2.11, 4.34], ["Ir", -5.64, 9.36, 1.34], ["Ir", -5.54, -0.55, 5.3], ["Ir", -8.47, 9.45, 1.92], ["Ir", -2.9, -0.56, 4.37], ["Ir", -16.84, 3.69, 1.29], ["Ir", -16.88, -6.25, 5.16], ["Ir", -19.66, 3.68, 1.92], ["Ir", -14.06, -6.5, 4.82], ["Ir", -11.14, -4.92, -5.11], ["Ir", -5.55, 2.25, 5.28], ["Ir", -2.74, 0.84, 1.78], ["Ir", -14.05, -3.56, -1.94], ["Ir", -11.12, -5.02, 1.24], ["Ir", -16.81, -3.54, 5.22], ["Ir", -13.96, -4.99, 1.77], ["Ir", -13.99, -3.45, 4.39], ["Ir", -10.88, -2.14, -5.14], ["Ir", -5.68, 5.07, 5.06], ["Ir", -14.01, -2.09, -4.39], ["Ir", -14.04, -0.63, -1.97], ["Ir", -11.11, -2.09, 1.2], ["Ir", -16.86, -0.72, 5.22], ["Ir", -13.97, -2.13, 1.78], ["Ir", -14.07, -0.72, 4.3], ["Ir", -16.49, -2.0, 7.59], ["Ir", -16.97, 2.26, -1.3], ["Ir", -13.9, 0.75, -4.54], ["Ir", -14.07, 2.24, -1.89], ["Ir", -16.86, 0.68, 7.6], ["Ir", -16.9, 5.13, -1.33], ["Ir", -14.06, 3.67, -4.59], ["Ir", -14.07, 5.1, -2.02], ["Ir", -16.89, 3.7, 7.59], ["Ir", -11.23, -3.54, -1.31], ["Ir", -14.04, 6.65, -4.58], ["Ir", -8.47, -3.5, -1.89]]}, "notes_on_the_results": {"doubts": ["In our other runs, in r²SCAN and PBEsol, this crystal distorted throughout a point defect's cell, so part of the value may come from the host's own distortion.", "A cell changed its shape by 9%, which a film's surroundings might not allow. So it may no longer have the named structure."]}, "run_times": ["relaxations with the learned potential PET-MAD, and not DFT, 4 runs (176 to 200 atoms): 29 to 49 s each on 4 vCPUs (Intel Xeon).", "PBEsol relaxation, in VASP, 9 runs (176 to 200 atoms): 2,022 to 4,804 s each on 32 vCPUs (AMD EPYC, Intel Xeon).", "r²SCAN single point with optical matrix elements, in VASP, 6 runs (176 to 200 atoms): 1,287 to 2,955 s each on 32 vCPUs (AMD EPYC, Intel Xeon).", "PBEsol single point with optical matrix elements, in VASP, 6 runs (176 to 200 atoms): 1,130 to 2,348 s each on 32 vCPUs (AMD EPYC, Intel Xeon).", "LDA single point with optical matrix elements, in VASP, 6 runs (176 to 200 atoms): 1,169 to 1,846 s each on 32 vCPUs (AMD EPYC, Intel Xeon)."]}